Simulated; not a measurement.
{"formula": "CsTl2Zn2Cl7", "space_group": "R32", "property": "band gap", "method": {"name": "HSE06, without phonons or spin–orbit coupling, but for the values that name the coupling", "program": "dft", "known_error": "In our tests on ten halides of Tl or Pb, HSE06 without spin–orbit coupling missed the measured gap by 0.3 eV on average, either way."}, "notes": ["HSE06's band edges were sought on its k-mesh, at points where the ground state's bands lie at or near their edges, and where its own levels pointed to a narrower gap. So a place that symmetry doesn't fix is usually taken from those bands, and is only rough.", "The change that spin–orbit coupling makes to the gap is from HSE06 made self-consistent with it.", "In our tests on five halides of Tl or Pb, HSE06's gap with the coupling was 0.4 to 1.0 eV narrower than the measured one.", "Coordinates of k are in the reciprocal axes of the conventional cell."], "values": {"band_gap_eV": 4.74, "gap_type": "indirect", "valence_top_at": "Γ", "conduction_bottom_at": "near k = (0.33, 0.33, 0.25)", "least_direct_gap_eV": 4.93, "least_direct_gap_at": "near k = (0.33, 0.33, 0.25)", "band_gap_with_spin_orbit_eV": 4.56, "least_direct_gap_with_spin_orbit_eV": 4.66}, "structure": {"cell": {"a": 6.581, "c": 32.316}, "sites": [["Cs", "3a", 0, 0, 0], ["Tl", "6c", 0, 0, 0.1907], ["Zn", "6c", 0, 0, 0.4269], ["Cl", "3b", 0, 0, 0.5], ["Cl", "18f", -0.005, 0.3436, 0.079]], "relaxed_in": "r²SCAN+rVV10", "starting_structure": "a calculated one from the Alexandria database"}, "ground_state": {"method": "r²SCAN+rVV10", "program": "dft", "energy_above_hull_meV_per_atom": 83, "band_gap_eV": 4.16, "band_gap_with_spin_orbit_eV": 3.95, "magnetic_order": "none"}, "run_times": {"this_property": ["HSE06 single point with band energies, 2 runs (12 atoms, 16 k-points): 30 s (bands at 4 k-points) and 41 s (bands at 3 k-points) on 16 vCPUs.", "HSE06+SOC single point with band energies (12 atoms, 16 k-points, bands at 3 k-points): 2.0 min on 16 vCPUs (AMD EPYC).", "Together these used 50 vCPU-minutes."]}}